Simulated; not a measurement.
{"formula": "Zr4TaGa3", "space_group": "I4/mcm", "property": "relaxed structure and formation energy", "method": {"name": "r²SCAN", "program": "dft", "known_error": "On alloys and other crystals with few anions or none in our tests, it missed measured formation enthalpies by 0.05 eV per atom and volumes by 1.5% on average. Its competing phases and elements may have used any of our builds. Put on one zero, their energies agreed within 0.13 meV per atom in nine of ten, but about one magnetic run in fifty ended in another state."}, "notes": ["A learned potential took the relaxation's first steps, and DFT finished it. No distortion of lower symmetry was looked for, except any that an order of spins or orbitals brings, so the crystal may be unstable against one.", "The values with spin–orbit coupling rest on a further run, with no atom moved and the spins started along c. All the others leave it out.", "The hull is built from a list of measured and predicted phases of these elements, in the same method. Most of those were relaxed by a learned potential and then loosely by DFT, which in a few left the potential's cell as it was.", "In our tests the cohesive energies of 22 transition metals missed by 0.4 eV per atom on average, and a compound carries its elements' errors in proportion.", "The states at the Fermi level are averaged over about 0.1 eV.", "A label such as Ga1 counts that element's sites, in the structure's order.", "The formation energy is relative to ω-Zr (lower in r²SCAN than its usual form), bcc Ta and α-Ga.", "Our list of phases has no other structure of this formula, so none was compared."], "caution": "Some of these results are doubtful; see the notes after them.", "structure": {"cell": {"a": 10.733, "c": 5.362}, "sites": [["Zr", "16k", 0.0812, 0.2218, 0], ["Ta", "4b", 0, 0.5, 0.25], ["Ga", "4a", 0, 0, 0.25], ["Ga", "8h", 0.1576, 0.6576, 0]], "relaxed_in": "r²SCAN", "before_relaxation": {"source": "a guess, made by putting other elements into another crystal's structure, and relaxing or resizing it with learned potentials", "space_group": "I4/mcm", "cell": {"a": 10.744, "c": 5.332}, "sites": [["Zr", "16k", 0.0801, 0.2214, 0], ["Ta", "4b", 0, 0.5, 0.25], ["Ga", "4a", 0, 0, 0.25], ["Ga", "8h", 0.1591, 0.6591, 0]]}}, "values": {"formation_energy_eV_per_atom": -0.562, "energy_above_hull_meV_per_atom": 8, "cohesive_energy_eV_per_atom": 5.47, "band_gap_eV": 0.0, "states_at_fermi_level_per_eV_per_atom": 0.65, "unenhanced_sommerfeld_coefficient_mJ_per_K2_per_mol_of_atoms": 1.54, "density_g_per_cm3": 8.12, "volume_Å3_per_atom": 19.3, "magnetic_order": "antiferromagnetic", "kind_of_order_is_decided_in_this_method": false, "net_moment_μB_per_formula_unit": 0.0, "formation_energy_with_spin_orbit_eV_per_atom": -0.562, "band_gap_with_spin_orbit_eV": 0.0, "states_at_fermi_level_with_spin_orbit_per_eV_per_atom": 0.66, "dimensions_of_bonding": 3, "is_polar": false, "nearest_neighbours_Å": {"Ga–Ga": 2.68, "Ta–Ta": 2.68, "Ta–Ga": 2.74, "Zr–Ga": 2.87}, "neighbours": {"Zr": "6 Ga (3 at 2.87, 1 at 2.89 and 2 at 3.09 Å), 7 Zr at 2.99 to 3.58 Å and 2 Ta at 3.39 Å", "Ta": "2 Ta at 2.68 Å, 4 Ga at 2.74 Å and 8 Zr at 3.39 Å", "Ga1": "2 Ga at 2.68 Å and 8 Zr at 2.87 Å", "Ga2": "2 Ta at 2.74 Å and 8 Zr (2 at 2.87, 2 at 2.89 and 4 at 3.09 Å)"}, "lowest_mixture_of_other_formulas": [{"formula": "Zr3Ga2", "space_group": "P4/mbm", "share_of_atoms": 0.625, "formation_energy_eV_per_atom": -0.619, "structure_is_from": "the Materials Project"}, {"formula": "ZrGa", "space_group": "I4_1/amd", "share_of_atoms": 0.25, "formation_energy_eV_per_atom": -0.724, "structure_is_from": "the Materials Project"}, {"formula": "Ta", "space_group": "P-42_1m", "share_of_atoms": 0.125, "formation_energy_eV_per_atom": -0.01, "lies_below_the_elements_reference": true, "structure_is_from": "the Materials Project"}], "energy_above_that_mixture_meV_per_atom": 8}, "notes_on_the_results": {"notes": ["The relaxed crystal is itself among the listed phases, one built by analogy with a form of Zr₄NbGa₃.", "The magnetic order is undecided, since the lowest states are too close to rank with confidence. DFT often gives a metal weak moments that the real one lacks, so this one's may not be real."]}, "run_times": {"relaxation_and_ground_state": ["The learned potential PET-MAD, first guess at the structure, which DFT may not use (16 atoms): 12 s on 4 vCPUs (AMD EPYC).", "r²SCAN single point, 2 runs (16 atoms): 16 s (160 k-points, light settings) and 20 s (45 k-points, spin-polarised) on 4 vCPUs (AMD EPYC).", "r²SCAN single point, 33 runs (spin-polarised): from 10 s to 1.8 min (both of those: 16 atoms, 160 k-points, light settings) on 16 vCPUs (AMD EPYC), summing to 20 min.", "r²SCAN relaxation, 2 runs (160 k-points, spin-polarised): 28 s (16 atoms, 5 steps) and 49 s (32 atoms, 4 steps) on 16 vCPUs (AMD EPYC).", "r²SCAN single point with band energies (32 atoms, 160 k-points, bands at 66 k-points, spin-polarised): 81 s on 16 vCPUs (AMD EPYC).", "r²SCAN single point with density of states (32 atoms, 32 k-points, 256-point k-mesh for the density of states, spin-polarised): 41 s on 16 vCPUs (AMD EPYC).", "r²SCAN+SOC single point with density of states (32 atoms, 32 k-points, 256-point k-mesh for the density of states): 2.6 min on 16 vCPUs (AMD EPYC).", "Together these used 6.8 vCPU-hours."]}}